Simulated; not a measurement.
{"formula": "La2RuPd3Ge4", "space_group": "P-4m2", "property": "plasma frequency and Fermi velocity", "method": {"name": "r²SCAN", "program": "The DFT code and BoltzTraP2 26.3.1", "known_error": "In our tests on 28 metals, its plasma frequencies missed the measured ones by 13% in the median and were mostly too high, most of all in the magnets Fe and FeSn, at 1.7 and 2.6 times the measured."}, "notes": ["BoltzTraP2 interpolated the bands from 680 irreducible k-points. The sums over the Fermi surface are at 300 K, without spin–orbit coupling. The plasma frequency is Drude's, unscreened. All electrons are taken to have one mean free path λ, which isn't calculated. Correlations that make electrons heavier are left out."], "values": {"plasma_frequency_eV": 3.95, "rms_fermi_velocity_1e5_m_per_s": 5.31, "resistivity_times_mean_free_path_1e-16_ohm_m2": 17.4, "lowest_plasma_frequency_eV": 1.61, "highest_plasma_frequency_eV": 4.7, "resistivity_times_mean_free_path_along_best_axis_1e-16_ohm_m2": 12.3, "resistivity_times_mean_free_path_along_worst_axis_1e-16_ohm_m2": 99.9}, "structure": {"cell": {"a": 4.295, "c": 10.386}, "sites": [["La", "2g", 0, 0.5, 0.2552], ["Ru", "1a", 0, 0, 0], ["Pd", "1b", 0.5, 0.5, 0], ["Pd", "2g", 0, 0.5, 0.6303], ["Ge", "1c", 0.5, 0.5, 0.5], ["Ge", "1d", 0, 0, 0.5], ["Ge", "2g", 0, 0.5, 0.8742]], "relaxed_in": "r²SCAN", "starting_structure": "a calculated one from the Alexandria database"}, "ground_state": {"method": "r²SCAN", "program": "dft", "energy_above_hull_meV_per_atom": 19, "magnetic_order": "none"}, "notes_on_the_results": {"notes": ["The plasma frequency is 4.70 eV in the ab plane and 1.61 along c, with a root mean square of 3.95. On their own k-mesh, these sums have 0.41 states per eV and atom at the Fermi level.", "The resistivity times λ is 12.3 × 10⁻¹⁶ Ω m² in the ab plane and 99.9 along c, with a harmonic mean of 17.4."]}, "run_times": {"this_property": ["r²SCAN single point with band energies (10 atoms, 256 k-points, bands at 50 k-points): 32 s on 4 vCPUs (AMD EPYC).", "r²SCAN single point with band energies, 6 runs (10 atoms, 256 k-points): from 16 s (bands at 126 k-points) to 35 s (bands at 680 k-points) on 16 vCPUs (AMD EPYC), summing to 2.8 min.", "BoltzTraP2, band interpolation and Boltzmann transport, 4 runs (10 atoms, 6 bands): from 4 s (50 irreducible k-points) to 7 s (680 irreducible k-points) on 4 vCPUs (AMD EPYC), summing to 20 s.", "Together these used 48 vCPU-minutes."]}}